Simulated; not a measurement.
{"step": "CH3C(CH3)C(CH3)CH3* → CH3C(CH2)C(CH3)CH3* + H*", "face": "Ru(10-15)", "about": "Part of a network of reactions for the thermal atomic layer deposition of Ru on itself. The slab was cut from the crystal at rev-vdW-DF2's lattice (a = 2.711, c = 4.276 Å), and is 7.2 Å thick, with its lowest 50% of atoms held. It has narrow (0001) terraces, between steps of both close-packed sorts. In rev-vdW-DF2's tests of this slab with Cl, CO and an adatom, a finer k-mesh than the energies' moved an energy of adsorption by up to 0.01 eV (0.6%), a wider cell (where the site was the same) by 0.01 eV (0.6%), and more held layers by 0.13 eV (7.0%), where the percentages are of those energies' mean size.", "method": "Plane-wave PAW DFT in our DFT code. rev-vdW-DF2 made the structures and vibrations, from starts that learned potentials proposed, and r²SCAN+rVV10, optB88-vdW and RPBE are single points on those structures. optB88-vdW is close kin to rev-vdW-DF2, so their agreement shows little, and RPBE has no dispersion, so it binds large fragments too weakly. A star marks what is adsorbed. Each fragment is alone in its cell on a clean face, where a film that grows is crowded and rough. Energies are electronic, with no zero-point energy unless they say so. The slab is Ru80, with its lowest 40 atoms held, in a cell of 1.35 nm² by 25 Å, with a dipole correction. Its k-mesh is 2×2 shifted for structures and 3×3 for energies, which are extrapolated from a Gaussian smearing of 0.2 eV. Each energy had a search for lower electronic states. rev-vdW-DF2's also tested for a magnet, and the other methods have spin only where it found one. Wavenumbers are with the slab held still, so by the reduced mass the stretch of a bond to one of its atoms is too low, by up to about half where that atom is much the lighter. Reactants and products are each at their lowest found, and apart, from runs that aren't among those timed here. Free molecules and solids were relaxed in rev-vdW-DF2 too, in cells and meshes of their own, and each method has one cutoff for them and the slab. Atoms count as bonded within 1.22 times the sum of their covalent radii plus 0.1 Å, and hollows of different stacking aren't told apart.", "search": "The learned potential PET-MAD began 18 scans and 40 guesses with the bonds half made, and refined the lowest, which it also tried at 24 other places. Another learned potential climbed from 32 copies of the lowest tops. DFT tried 3 of the lowest paths, and a lower one may exist. Moves between sites and conformers are taken to be faster than the step. One calculator jumped between all these structures, which is the likely cause of any warning on its trajectory's energy.", "known_errors": ["Against 15 barriers of small molecules on Ru, Rh, Ir and NiAl, derived from measurements (three are those of functionals that match molecular beams, one of them RPBE), the mean absolute error was 0.41 eV (46% of the mean size) in rev-vdW-DF2, 0.50 (55%) in r²SCAN+rVV10, 0.35 (39%) in optB88-vdW and 0.16 (18%) in RPBE. On average rev-vdW-DF2 put the 7 from the gas 0.56 eV (77%) too low, the 5 splittings on the surface 0.29 eV (31%) too low and the 3 recombinations 0.28 eV (22%) too high. In rev-vdW-DF2, 29 differences between them of over 0.2 eV (0.87 on average) were 58% off, and 86% had the right sign. So rev-vdW-DF2 missed our pass mark (0.2 eV and 25%, with differences under 50% off and 85% right in sign). RPBE met it. Trends between faces are barely tested. No measured case had a halogen, a precursor or a large ligand, or was on Mo or a silicide.", "A random 162 steps were searched again on PET-MAD alone, about three times as hard and from another seed. In rev-vdW-DF2 its top was over 0.1 eV lower (about 14% of a typical barrier) in 24, and that much higher in 11. Only 10 of the lower ones were converged saddles that lead to the products, and those were at most 0.5 eV lower.", "As a test of the program alone, VASP made r²SCAN+rVV10 single points on the same structures for 1099 steps of smaller fragments without spin. Its barriers differed from our DFT code's by a mean 0.004 eV (0.6% of their mean size), and by at most 0.03."], "outcome": "The top is a saddle that was converged on DFT's forces, with a negative curvature along its mode. DFT relaxations from its two sides gave the structures before and after it. Those could stop at 0.05 eV/Å, so either may be a shelf and no true minimum.", "top_above_the_reactants_eV": {"rev-vdW-DF2": 0.19, "r²SCAN+rVV10": 0.21, "optB88-vdW": 0.23, "RPBE": 0.18, "range": "0.05 eV, 25% of their mean size (0.04 eV without RPBE)"}, "top_above_the_free_molecule_eV": {"rev-vdW-DF2": -1.75, "r²SCAN+rVV10": -2.1, "optB88-vdW": -1.7, "RPBE": -0.18, "range": "1.92 eV, 134% of their mean size (0.40 eV without RPBE)", "signs": "agree"}, "reaction_energy_eV": {"rev-vdW-DF2": -0.59, "r²SCAN+rVV10": -0.68, "optB88-vdW": -0.49, "RPBE": -0.5, "range": "0.19 eV, 34% of their mean size (0.19 eV without RPBE)", "signs": "agree"}, "rates": {"about": "By transition-state theory, at kT/h over the highest in free energy of the top and the two sides, with no tunnelling, diffusion or count of equivalent paths. Where two fragments meet, a constant is per site, and is to be multiplied by both coverages. The adsorbate's atoms vibrate harmonically on a rigid slab, with imaginary modes and those under 50 cm⁻¹ raised to that, which understates the entropy of what is loosely bound.", "°C": [200, 300, 400], "forward": {"rev-vdW-DF2_zero_point_change_to_the_top_eV": -0.09, "rev-vdW-DF2_prefactor_over_the_top_at_300_°C_per_s": "4.6e+12", "log10_rate_constant_per_s": {"rev-vdW-DF2": [11.5, 11.8, 11.9], "r²SCAN+rVV10": [11.3, 11.6, 11.8], "optB88-vdW": [11.1, 11.4, 11.7], "RPBE": [11.7, 11.9, 12.1], "range": [0.6, 0.5, 0.4], "range_without_RPBE": [0.4, 0.4, 0.2]}}, "backward": {"rev-vdW-DF2_zero_point_change_to_the_top_eV": 0.04, "rev-vdW-DF2_prefactor_over_the_top_at_300_°C_per_s": "1.5e+13", "log10_rate_constant_per_s": {"rev-vdW-DF2": [4.4, 6.0, 7.1], "r²SCAN+rVV10": [3.2, 4.9, 6.2], "optB88-vdW": [5.0, 6.5, 7.5], "RPBE": [5.5, 6.9, 7.9], "range": [2.3, 2.0, 1.7], "range_without_RPBE": [1.8, 1.6, 1.3]}}, "from_the_gas": {"about": "Of an ideal gas that is trapped at every collision, and then either leaves or takes this step, on 15 sites a nm².", "collisions_per_site_and_s_at_10_Pa": [8800.0, 8000.0, 7400.0], "log10_chance_per_collision": {"rev-vdW-DF2": [0.0, 0.0, 0.0], "r²SCAN+rVV10": [0.0, 0.0, 0.0], "optB88-vdW": [0.0, 0.0, 0.0], "RPBE": [-2.8, -3.3, -3.6], "range": [2.8, 3.3, 3.6], "range_without_RPBE": [0.0, 0.0, 0.0]}}}, "in_rev-vdW-DF2": {"apart": {"CH3C(CH3)C(CH3)CH3*": "C to 1 Ru (×2)", "CH3C(CH2)C(CH3)CH3*": "C to 2 Ru; C to 1 Ru (×3); H to 1 Ru", "H*": "H to 2 Ru"}, "along_the_path": {"before": {"eV_against_the_top_on_the_structures_mesh": -0.19, "parting_C11–H14_Å": 1.14, "bonded": "C to 1 Ru (×2)"}, "top": {"eV_against_the_top_on_the_structures_mesh": 0.0, "parting_C11–H14_Å": 1.4, "bonded": "C to 1 Ru (×2); C to 2 Ru; H to 1 Ru"}, "after": {"eV_against_the_top_on_the_structures_mesh": -0.77, "parting_C11–H14_Å": 3.05, "bonded": "C to 2 Ru (×2); C to 1 Ru (×2); H to 1 Ru; H to 2 Ru"}}, "at_the_top": {"bonds_to_the_slab_Å": {"C5–Ru(s)": [2.13], "C10–Ru(s)": [2.38, 2.54], "C11–Ru(s)": [2.26], "H14–Ru(s)": [1.75]}, "own_bonds_Å": {"C1–C5": 1.52, "C5–C6": 1.52, "C5–C10": 1.47, "C10–C11": 1.48, "C11–H14": 1.4, "C10–C15": 1.52}, "bader_charge_e": -0.22, "bader_charges_e": {"C1": 0.01, "C5": -0.1, "C6": 0.01, "C10": -0.11, "C11": -0.12, "C15": 0.03}, "work_function_eV": {"clean": 4.87, "with_it": 4.23}, "d_band_centre_of_the_bonded_atoms_when_clean_eV": -1.32, "largest_move_of_a_slab_atom_Å": 0.09, "wavenumbers_cm-1": "684i 54 59 79 144 177 191 222 245 258 327 330 350 403 415 441 463 629 683 851 896 919 955 969 1001 1033 1066 1110 1123 1160 1223 1298 1333 1350 1357 1399 1406 1410 1420 1434 1440 1450 1662 2858 2873 2892 2898 2961 2977 2987 2996 3016 3026 3070", "structure_Å": "C1 0.00 0.00 2.13; H2 -0.22 -0.25 3.18; H3 -0.45 -0.77 1.48; H4 -0.51 0.94 1.89; C5 1.50 0.15 1.93; C6 2.02 1.38 2.67; H7 1.87 1.26 3.77; H8 3.08 1.59 2.50; H9 1.44 2.27 2.38; C10 2.33 -1.06 1.97; C11 1.72 -2.40 2.09; H12 0.62 -2.44 2.15; H13 2.18 -3.00 2.88; H14 1.96 -3.44 1.19; C15 3.73 -0.98 2.57; H16 4.29 -1.90 2.38; H17 4.32 -0.15 2.16; H18 3.66 -0.84 3.67; Ru(s) 2.13 0.40 -0.09; Ru(s) 2.39 -2.29 -0.06"}}, "notes": ["No barrier was sought between the gas and its adsorbed state."], "run_times": ["a search for a fragment's poses with the learned potential PET-MAD (98 atoms): 595 s on 16 vCPUs (AMD EPYC).", "a search for a step's saddles with the learned potential PET-MAD (98 atoms): 1,539 s on 16 vCPUs (Intel Xeon).", "rev-vdW-DF2 search for a saddle and its ends in our DFT code, with the learned potential PET-MAD choosing the steps (98 atoms): 4,068 s on 16 vCPUs (Intel Xeon).", "rev-vdW-DF2 relaxation of a slab in our DFT code (80 atoms): 45 s on 16 vCPUs (AMD EPYC).", "rev-vdW-DF2 single point on a slab in our DFT code, with a search for lower electronic states, 3 runs (80 to 98 atoms): 31 to 522 s each on 16 vCPUs (AMD EPYC).", "r²SCAN+rVV10 single point on a slab in our DFT code, with a search for lower electronic states, 2 runs (80 to 98 atoms): 170 to 349 s each on 16 vCPUs (AMD EPYC, Intel Xeon).", "optB88-vdW single point on a slab in our DFT code, with a search for lower electronic states, 2 runs (80 to 98 atoms): 45 to 143 s each on 16 vCPUs (AMD EPYC).", "RPBE single point on a slab in our DFT code, with a search for lower electronic states, 2 runs (80 to 98 atoms): 39 to 58 s each on 16 vCPUs (AMD EPYC).", "searches for saddles and their ends with a learned potential, and not DFT (98 atoms): 25 s on one shared H100.", "rev-vdW-DF2 force constants of an adsorbate by finite differences in our DFT code, 3 runs (98 atoms): 832 to 1,834 s each on 16 vCPUs (AMD EPYC, Intel Xeon)."]}